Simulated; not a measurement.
{"formula": "V8Al4CN3", "space_group": "P-3m1", "property": "Bader charges", "method": {"name": "r²SCAN, with Bader's analysis of the density", "program": "our DFT code", "known_error": "In our tests on over 100 crystals, our DFT code's and VASP's mean charges of an element differed by 0.01 e in the median, and by about 0.3 e at most, in perchlorates, where our DFT code's match a calculation with all the electrons."}, "notes": ["Sites are numbered by element in the order of the structure's list, and are given only where an element's atoms differ by 0.05 e or more.", "A Bader charge is not an oxidation state: in a salt it's usually smaller, and in an alloy it also counts how the atoms share the space.", "Our own script averages the atoms' charges, and gives any maximum of the density on a bond between two like atoms of a non-metal or metalloid to those atoms.", "Electrons between the atoms, as in an electride, count as an atom's unless the density has a maximum there."], "caution": "The crystal's structure or ground state is in some doubt; see the notes after the results.", "structure": {"cell": {"a": 2.858, "c": 26.383}, "sites": [["V", "2d", "1/3", "2/3", 0.0431], ["V", "2d", "1/3", "2/3", 0.2065], ["V", "2d", "1/3", "2/3", 0.5432], ["V", "2d", "1/3", "2/3", 0.7078], ["Al", "2d", "1/3", "2/3", 0.3744], ["Al", "2d", "1/3", "2/3", 0.875], ["C", "1a", 0, 0, 0], ["N", "1b", 0, 0, 0.5], ["N", "2c", 0, 0, 0.2492]], "relaxed_in": "r²SCAN", "starting_structure": "a calculated one, made by putting other elements into a structure from the Materials Project or the Crystallography Open Database and relaxing it with the learned potential PET-OMat"}, "values": {"mean_charges_e": {"V": 0.96, "Al": -0.21, "C": -1.75, "N": -1.7}, "charges_of_unlike_sites_e": {"V1": 1.02, "V2": 0.96, "V3": 0.93, "V4": 0.92, "Al1": -0.16, "Al2": -0.25}, "mean_basin_volumes_Å3": {"V": 10.5, "Al": 15.9, "C": 10.1, "N": 9.5}}, "ground_state": {"method": "r²SCAN", "program": "our DFT code", "energy_above_hull_meV_per_atom": 28, "magnetic_order": "antiferromagnetic"}, "notes_on_the_results": {"notes": ["The remaining notes are on the crystal's structure and ground state.", "DFT often gives a metal weak moments that the real one lacks, so this one's may not be real.", "In its magnetic order, a distortion shifts atoms by up to 0.01 Å, which is averaged out in the structure that is given."]}, "run_times": {"this_property": ["Our DFT code, r²SCAN single point with Bader charges (32 atoms, 300 k-points, spin-polarised): 1.7 min on 16 vCPUs (AMD EPYC)."]}}